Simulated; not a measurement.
{"formula": "Sr2NH", "space_group": "R-3m", "property": "Seebeck coefficient against doping and temperature", "of": {"carriers": "holes"}, "method": {"name": "Boltzmann equation at a constant relaxation time, on HSE06's bands with spin–orbit coupling, as our own script fitted them to its levels and r²SCAN's", "program": "The DFT code and BoltzTraP2 26.3.1", "known_error": "In our only tests with gaps over 1 eV in r²SCAN, on three oxides and TiCoSb, whose gaps reach 2.2 eV, it fell short of all 14 measured coefficients, typically by a third."}, "notes": ["BoltzTraP2 interpolated the bands from 219 k-points that symmetry leaves distinct, and misses further points near the edges by about 1 meV.", "Each mass is that of one parabolic band with as many holes and the same conductivity or Seebeck coefficient.", "The values without an axis are for grains of all orientations side by side.", "While one sign of carrier conducts, the coefficient depends on how the relaxation time changes with energy, and not on its length. The second set of values has scattering in proportion to the density of states, which in doped crystals missed measurements by more, nearly always falling short, and sometimes had the wrong sign.", "Doping only moves the Fermi level in the static crystal's bands, which is crude at 10²¹ per cm³. Phonon drag and polarons are left out, and whether the crystal can be so doped or so heated isn't calculated.", "The remaining notes are on the crystal's structure and ground state.", "The gap in r²SCAN is typically 20 to 30% too narrow, by our tests."], "caution": "Some of these results are doubtful; see the notes after them.", "values": {"net_doping_per_cm3": [1e+18, 1e+19, 1e+20, 1e+21], "seebeck_coefficient_microvolt_per_K": {"300 K": [885, 687, 489, 291], "600 K": [954, 756, 558, 360], "900 K": [979, 782, 583, 385]}, "seebeck_coefficient_with_scattering_by_density_of_states_microvolt_per_K": {"300 K": [881, 684, 486, 298], "600 K": [1006, 807, 609, 412], "900 K": [1020, 823, 624, 425]}, "seebeck_coefficient_by_axis_microvolt_per_K": {"a": {"300 K": [891, 693, 494, 298], "600 K": [963, 764, 566, 368], "900 K": [984, 786, 588, 389]}, "c": {"300 K": [861, 663, 464, 264], "600 K": [901, 702, 504, 305], "900 K": [942, 744, 546, 348]}}, "conductivity_over_relaxation_time_1e18_per_ohm_m_s": {"300 K": [0.002, 0.02, 0.2, 1.9], "600 K": [0.0016, 0.016, 0.16, 1.6], "900 K": [0.0016, 0.016, 0.16, 1.6]}, "conductivity_over_relaxation_time_by_axis_1e18_per_ohm_m_s": {"a": {"300 K": [0.0024, 0.024, 0.24, 2.4], "600 K": [0.0021, 0.021, 0.21, 2.1], "900 K": [0.0022, 0.022, 0.22, 2.2]}, "c": {"300 K": [0.0012, 0.012, 0.12, 1.1], "600 K": [0.00069, 0.0069, 0.068, 0.66], "900 K": [0.00054, 0.0054, 0.054, 0.53]}}, "fermi_level_below_the_valence_band_top_eV": {"300 K": [-0.21, -0.16, -0.1, -0.03], "600 K": [-0.47, -0.35, -0.24, -0.11], "900 K": [-0.74, -0.56, -0.38, -0.2]}, "conductivity_mass_in_electron_masses": {"300 K": [14, 14, 14, 14], "600 K": [17, 17, 17, 17], "900 K": [17, 17, 17, 17]}, "seebeck_mass_in_electron_masses": {"300 K": [21, 21, 21, 20], "600 K": [18, 18, 18, 18], "900 K": [14, 14, 14, 14]}, "highest_power_factor_over_relaxation_time_1e10_W_per_m_K2_s": {"300 K": 16, "600 K": 21, "900 K": 24}, "doping_at_that_power_factor_per_cm3": {"300 K": 1e+21, "600 K": 1e+21, "900 K": 1e+21}, "seebeck_coefficient_at_that_power_factor_microvolt_per_K": {"300 K": 291, "600 K": 360, "900 K": 385}, "gap_of_these_bands_eV": 2.71}, "structure": {"cell": {"a": 3.806, "c": 18.932}, "sites": [["Sr", "6c", 0, 0, 0.2615], ["N", "3a", 0, 0, 0], ["H", "3b", 0, 0, 0.5]], "relaxed_in": "r²SCAN", "starting_structure": "a calculated one from the Materials Project"}, "ground_state": {"method": "r²SCAN", "program": "dft", "energy_above_hull_meV_per_atom": 0, "magnetic_order": "none"}, "notes_on_the_results": {"notes": ["The holes are so heavy that they may hop rather than move in bands, which the calculation assumes.", "The bands are r²SCAN's, corrected by a fit to HSE06's own levels at 58 k-points. Near the edges the fit misses a point that is left out of it by about 2 meV, on average.", "The bands have a gap of 2.71 eV, against a gap of 2.11 eV in r²SCAN with spin–orbit coupling.", "Within 0.3 eV of their top, the valence bands have maxima at the zone-boundary point k = (0.5, 0, 0.5) (3 valleys), at a point near k = (0.21, 0.21, 1.5) (6 valleys, 0.01 eV lower), at the zone-boundary point k = (0, 0.5, 1) (3 valleys, 0.07 eV lower) and at the zone-boundary point k = (0, 0, 1.5) (one valley, 0.18 eV lower). Here k is in the reciprocal axes of the conventional cell. Valleys with a barrier of under 15 meV between them count as one.", "The highest power factor is sought among the dopings of 10¹⁷ to 10²¹ per cm³ that give the coefficient the carriers' own sign, and leave the Fermi level within 0.5 eV of the gap. At 300, 600 and 900 K it is still rising at one of those limits."]}, "run_times": {"this_property": ["r²SCAN+SOC single point with band energies, 4 runs (4 atoms, 108 k-points): from 6 s (bands at 9 k-points) to 15 s (bands at 63 k-points) on 4 vCPUs (AMD EPYC), summing to 41 s.", "r²SCAN+SOC single point with band energies (4 atoms, 108 k-points, bands at 156 k-points): 7 s on 16 vCPUs (AMD EPYC).", "Gaussian-process model of a hybrid's correction to the bands, 3 runs: 1 to 2 s each on 4 vCPUs (AMD EPYC), summing to 4 s.", "HSE06+SOC single point with band energies, 2 runs (4 atoms, 64 k-points, light settings): 21 s (bands at 20 k-points) and 22 s (bands at 28 k-points) on 16 vCPUs (AMD EPYC).", "BoltzTraP2, band interpolation and Boltzmann transport (4 atoms, 5 bands, 219 irreducible k-points): 6 s on 4 vCPUs (AMD EPYC).", "BoltzTraP2, band interpolation and search for valleys (4 atoms, 5 bands, 219 irreducible k-points): 3 s on 4 vCPUs (AMD EPYC).", "Together these used 17 vCPU-minutes."]}}